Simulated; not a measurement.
{"subject": "Diffusion of one Y adatom on TiN(111), with a full layer of F in the places of the next N", "series": ["Adatoms on TiN(111), with a full layer of F in the places of the next N, in which the adatom changes"], "substrate": "The cell has Ti₄₈F₁₂N₃₆O₁₂ and one adatom, in 10.35 × 10.35 Å at 120°, and is 24.9 Å high. The slab was cut from the bulk crystal, with 7 atomic layers, of which 4 are Ti. The lowest 3 are held at the bulk's places. A held layer of O covers its back. Its lattice constants are r²SCAN+rVV10's. The full, ordered layer is an idealised ending. The clean slab was relaxed in each semilocal method, also from one random shake, which found nothing lower by over 0.02 eV.", "method": {"r²SCAN+rVV10": "Plane-wave PAW in the DFT code, with a cutoff of 570 eV (the middle of a smooth one), 3 × 3 k-points centred on Γ, Gaussian smearing of 0.15 eV extrapolated to zero, and a dipole correction. Spin is collinear, with a free moment. Each site and saddle is converged to 0.03 eV/Å on DFT's own forces, and each saddle's DFT curvature along its path is negative or nearly zero, unless a doubt says otherwise. Forces had an SCF tolerance of 1e-6 eV an atom, which is looser than the default. Each energy had the default, and the program's search for lower electronic states.", "rev-vdW-DF2": "Converged in the same way in the same cell, with a cutoff of 510 eV. r²SCAN+rVV10's points didn't give its barriers, so it had a search of its own, from those paths.", "RPBE": "Converged in the same way in the same cell, with a cutoff of 510 eV. r²SCAN+rVV10's points didn't give its barriers, so it had a search of its own, from those paths.", "search": "The learned potential PET-MAD-S v1.6.0, corrected to this case's 41 r²SCAN+rVV10 points, proposed the structures. From 6 unlike places it found 4 sites and traced 2 paths between sites. Exchange with the surface's atoms isn't covered. Every energy here is DFT's, but which sites a saddle joins, and the stability of each point in other directions, rest on that corrected potential. Two uncorrected potentials also relaxed starts on and between the surface's caps. DFT tried 1 proposal of theirs, which gave no site under the lowest until then.", "left_out": "The energies have no zero-point or thermal part, and no spin–orbit coupling. The cell is neutral, and the surface has no defects but those named."}, "known_errors": ["Against 87 measured barriers on flat faces, mostly of metals, r²SCAN+rVV10's median error is 26% (0.08 eV), more often too high than too low, which misses our mark of 20%. Between cases that share an adatom or a substrate and differ by over 0.1 eV, it has the right order in 169 of 186 pairs, with a mean error of 47% of the mean difference. The measurements have errors too, and those of different laboratories sometimes differ severalfold. Only 9 of them aren't on metals (Ge(001), Si(001), TiO2(110), graphene), and there the median error is 31% (0.09 eV), or 26% in PBEsol.", "Against 26 measured adsorption energies of metal atoms, nearly all on metals, r²SCAN+rVV10's median error is 26% (0.53 eV; always guessing the measured median gives 15%), and it binds too strongly in 21. That misses our mark of 10%.", "A harder search from other starts, begun on another potential, was made for 19 random cases of this sort (4 slower ones, on the less symmetric faces above all, had not ended, and may do worse). It changed 1 of 18 barriers by over 0.03 eV (+0.12 eV), and 3 more had a value in only one of the searches. Rearranged structures are only met by chance, and it met one over 0.1 eV below the usual search's lowest in 4 of those cases. In one its lowest site was 0.1 eV (3%) lower.", "Thicker or wider slabs of this sort weren't tried with an adatom."], "meanings": "An adsorption energy is from the clean slab and the free atom, and is negative where the atom binds. A barrier for hopping is the highest saddle on the lowest route that was found from the adatom's lowest site to a copy of it, less that site's energy. A structure counts as rearranged, and not as a site, if an atom of the slab has left its place, or if the adatom lies over 2 Å below where it would touch the slab from above (by covalent radii). The capping F isn't counted in that height, so a site may lie between the caps or under them. At a site no such F has come off the slab.", "doubts": ["Some of these results are doubtful; see the notes after them."], "energies_eV": {"barrier for hopping, in the easiest direction": {"r²SCAN+rVV10": 0.6}, "adsorption energy": {"r²SCAN+rVV10": -3.229, "rev-vdW-DF2": -3.099, "RPBE": -2.857}}, "not_found": ["rev-vdW-DF2 has no barrier for hopping in the easiest direction, as it didn't converge on a saddle at the top of the path.", "RPBE has no barrier for hopping in the easiest direction, as the paths that were tried lead down into a rearranged structure."], "agreement_between_methods": ["The adsorption energy spans 0.372 eV among these 3 methods, or 12% of their mean size.", "They agree on the sign of each energy that more than one of them gives."], "routes_in_r²SCAN+rVV10": {"barrier for hopping, in the easiest direction": "Routes of this height span the whole plane. On the corrected potential one of them has 1 move, of 3.0 Å, and advances by (0.0, -3.0) Å."}, "sites_and_saddles_in_r²SCAN+rVV10": {"lowest site": {"nearest_neighbours_A": "3 F at 2.23, 1 Ti at 2.64", "height_over_the_clean_slab's_outermost_atom_A": 1.02, "most_displaced_atom_of_the_slab": "F, by 0.87 Å", "adatom's_Bader_charge_e": 1.59, "adatom's_Hirshfeld_moment_muB": 0.0, "change_in_the_work_function_eV": -0.95, "atoms_around_the_adatom_A": "Y 0.00 0.00 0.00; F 2.21 0.00 -0.29; F -1.11 -1.92 -0.29; F -1.11 1.92 -0.29; Ti 0.00 0.00 -2.64; Ti 2.44 -1.33 -2.11; Ti -0.07 -2.78 -2.11; Ti 2.44 1.33 -2.11; Ti -2.37 -1.45 -2.11; Ti -0.07 2.78 -2.11; Ti -2.37 1.45 -2.11; F 1.73 -3.00 -0.97; F 1.73 3.00 -0.97; F -3.46 0.00 -0.97; N 0.90 -1.55 -3.47; N -1.79 0.00 -3.47; N 0.90 1.55 -3.47"}, "saddle of the hop": {"energy_over_the_lowest_site_eV": 0.6, "nearest_neighbours_A": "1 F at 2.10, 1 F at 2.25, 1 F at 2.29, 1 Ti at 2.82, 1 F at 2.90, 1 Ti at 3.13, 1 Ti at 3.20", "height_over_the_clean_slab's_outermost_atom_A": 1.18, "most_displaced_atom_of_the_slab": "F, by 1.46 Å, with its neighbours 1 Y at 2.10 Å", "adatom's_Bader_charge_e": 1.57, "adatom's_Hirshfeld_moment_muB": 0.2, "cell's_moment_muB": 0.9, "change_in_the_work_function_eV": -1.21, "adatom's_rough_share_of_the_motion_along_the_path": 0.35, "atoms_around_the_adatom_A": "Y 0.00 0.00 0.00; F -2.07 0.31 -0.03; F 1.93 -1.05 -0.48; F 1.22 1.72 -0.89; Ti -0.33 -1.07 -2.60; F -1.07 -2.47 -1.08; Ti -0.33 1.89 -2.48; Ti 2.20 0.25 -2.31; Ti -2.73 0.42 -2.16; N 0.56 0.43 -3.60; F -1.13 3.39 -1.14; Ti 2.25 -2.43 -2.31; F -3.83 -1.15 -1.19"}}, "in_the_other_searches": {"rev-vdW-DF2": {"lowest site": {"nearest_neighbours_A": "3 F at 2.22, 1 Ti at 2.67", "size_of_the_adatom's_moment_muB": 0.0}}, "RPBE": {"lowest site": {"nearest_neighbours_A": "3 F at 2.19, 1 Ti at 2.75", "size_of_the_adatom's_moment_muB": 0.0}}}, "clean_surface": {"work_function_eV": {"r²SCAN+rVV10": 4.28, "rev-vdW-DF2": 4.67, "RPBE": 4.54}, "top_layer's_d_band_centre_from_the_Fermi_level_eV": {"r²SCAN+rVV10": {"Ti": 0.63}}}, "free_atom": {"moment_muB": {"r²SCAN+rVV10": 1.0, "rev-vdW-DF2": 1.0, "RPBE": 1.0}}, "notes_on_the_results": {"doubts": ["The search in r²SCAN+rVV10 ended with a site or path that DFT hadn't converged and that might change a barrier.", "r²SCAN+rVV10 converged on a lower saddle than the one given, which the search's last paths don't include, so it may have missed a lower route.", "The search met a structure in which the atom has gone beneath the surface, or displaced or reacted with its atoms, and which is 0.31 eV lower in rev-vdW-DF2 and 0.60 eV lower in RPBE. So any barriers are those of a metastable adatom, and the barrier to that structure, which wasn't calculated, may be lower.", "In rev-vdW-DF2 a path between sites that is lower than the hop leads down into a rearranged structure, on the corrected potential. It wasn't counted as a hop, so the atom may well sink or react before it hops, and no rates are given."]}, "run_times": ["r²SCAN+rVV10 relaxation of a clean slab (108 atoms): 615 s on 16 vCPUs (AMD EPYC).", "search for sites and paths on the learned potential PET-MAD-S v1.6.0 (109 atoms): 465 s on 8 vCPUs (AMD EPYC).", "r²SCAN+rVV10 single points that steer the search in the DFT code, 9 runs (109 atoms): 19 to 36 s each on one H100.", "search for sites and paths on the learned potential PET-MAD-S v1.6.0, corrected to the DFT points so far, 15 runs (109 atoms): 138 to 2,063 s each on 8 vCPUs (AMD EPYC, Intel Xeon).", "r²SCAN+rVV10 points that settle a minimum, and its search for lower states, in the DFT code (109 atoms): 86 s on one H100.", "r²SCAN+rVV10 points that settle a saddle, and its search for lower states, in the DFT code, 4 runs (109 atoms): 91 to 164 s each on one H100.", "search for sites between the caps, on the learned potential PET-MAD-S v1.6.0 (109 atoms): 93 s on 16 vCPUs (AMD EPYC).", "search for sites between the caps, on the learned potential PET-OMAD-S v1.0.0 (109 atoms): 66 s on 16 vCPUs (Intel Xeon).", "r²SCAN+rVV10 single point of a clean slab, with the search for lower states, in the DFT code (108 atoms): 613 s on 16 vCPUs (AMD EPYC).", "r²SCAN+rVV10 states of a free atom in the DFT code (1 atoms): 90 s on 8 vCPUs (AMD EPYC).", "rev-vdW-DF2 relaxation of a clean slab, 2 runs (108 atoms): 41 to 285 s each on 16 vCPUs (AMD EPYC).", "rev-vdW-DF2 single point of a clean slab, with the search for lower states, in the DFT code (108 atoms): 246 s on 16 vCPUs (AMD EPYC).", "rev-vdW-DF2 states of a free atom in the DFT code (1 atoms): 54 s on 8 vCPUs (AMD EPYC 9755).", "rev-vdW-DF2 points that settle a minimum, and its search for lower states, in the DFT code, 2 runs (109 atoms): 63 to 79 s each on one H100.", "rev-vdW-DF2 points that settle a saddle, and its search for lower states, in the DFT code, 3 runs (109 atoms): 64 to 77 s each on one H100.", "rev-vdW-DF2 single points that steer the search in the DFT code, 3 runs (109 atoms): 11 to 21 s each on one H100.", "RPBE relaxation of a clean slab, 2 runs (108 atoms): 29 to 284 s each on 16 vCPUs (AMD EPYC).", "RPBE single point of a clean slab, with the search for lower states, in the DFT code (108 atoms): 239 s on 16 vCPUs (AMD EPYC).", "RPBE states of a free atom in the DFT code (1 atoms): 54 s on 8 vCPUs (Intel Xeon).", "RPBE points that settle a minimum, and its search for lower states, in the DFT code, 5 runs (109 atoms): 36 to 73 s each on one H100.", "RPBE points that settle a saddle, and its search for lower states, in the DFT code (109 atoms): 70 s on one H100.", "RPBE single points that steer the search in the DFT code (109 atoms): 36 s on one H100."]}